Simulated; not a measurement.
{"formula": "Hf2NiZnN", "space_group": "P4/nmm", "property": "optical response and colour of a metal", "method": {"name": "r²SCAN", "program": "dft", "known_error": "In our tests on 21 metals, its reflectance near 633 nm missed the measured one by 4 percentage points in the median, but by 19 to 28 in copper, TiN and AuAl₂, and in an earlier test by 38 in VN."}, "notes": ["The spectrum is that of independent particles, without local fields or spin–orbit coupling. The free electrons' damping isn't calculated, but taken as 0.1 eV. The transitions between bands are smeared by 0.1 eV, and their lifetimes, which would smooth peaks and dips, are left out.", "A reflectance is a flat surface's at normal incidence, and the colour is that of its mirror reflection in daylight. They and ε are means over polarisations. The film is free-standing and has that mean ε, and the sunlight is AM1.5G. The sphere is far smaller than the wavelength, and a value for a range is a mean over photon energy.", "The lowest plasmon is taken as the first energy at which ε₁ rises through zero with an ε₂ under 2, or under 5 if that zero is sharp. The strongest peak of energy loss can lie far higher. Over 8 eV ε₁ often grazes zero, so the plasmon can be many eV wide, and another zero could have counted. Its energy hasn't been tested against measurement."], "values": {"unscreened_plasma_energy_of_free_electrons_eV": 4.87, "least_unscreened_plasma_energy_over_polarisations_eV": 1.4, "polarisation_of_plasmon_and_onset": "across c", "lowest_plasmon_eV": 15.77, "interband_onset_eV": null, "reflectance_percent": {"450 nm": 48, "550 nm": 59, "633 nm": 59, "650 nm": 59}, "permittivity_at_633_nm": {"ε1": -2.3, "ε2": 19}, "interband_ε2": {"0.5 eV": 62, "0.75 eV": 35, "1 eV": 25, "1.25 eV": 23, "1.5 eV": 18, "2 eV": 18, "3 eV": 9.6, "5 eV": 7.7}, "plasmonic_quality_−ε1/ε2_at_633_nm": 0.12, "colour_CIELAB": {"L*": 80, "a*": -1, "b*": 9, "C*": 9}, "sunlight_absorbed_by_an_opaque_piece_percent": 38, "daylight_through_a_10_nm_film_percent": 27, "width_of_hyperbolic_range_eV": 0.12, "absorption_of_a_small_sphere_in_water_um2_per_um3": {"400 to 700 nm": 21, "700 to 1350 nm": 5.0}, "mean_interband_ε2_from_800_to_2500_nm": 30}, "structure": {"origin_choice": 2, "cell": {"a": 3.417, "c": 11.783}, "sites": [["Hf", "2c", 0.25, 0.25, 0.2245], ["Hf", "2c", 0.25, 0.25, 0.5925], ["Ni", "2c", 0.25, 0.25, 0.8418], ["Zn", "2a", 0.75, 0.25, 0], ["N", "2c", 0.25, 0.25, 0.4086]], "relaxed_in": "r²SCAN", "starting_structure": "a calculated one from the Alexandria database"}, "ground_state": {"method": "r²SCAN", "program": "dft", "energy_above_hull_meV_per_atom": 93, "magnetic_order": "none"}, "notes_on_the_results": {"notes": ["The free electrons' plasma energy is 4.87 eV (5.9 across c and 1.4 along c). The plasmon is given for light polarised across c, where the crystal conducts best. That polarisation's ε₁ first rises through zero at 3.17 eV, but with an ε₂ of 7.7 that is too damped to count as a plasmon. The lowest zero that is sharp, or has little loss, is the plasmon at 15.77 eV.", "For light polarised across c, the ε₂ of the transitions between bands is already over 1 at 0.3 eV, the lowest energy that is looked at, so no onset is given. A clear window, in which it stays under 1 just above the plasmon, is looked for only where the plasmon lies under 5 eV.", "At 633 nm, by axis, ε is −7.3 + 15i across c and 7.8 + 27i along c. Depending on the polarisation, it reflects 61% across c and 55% along c, a contrast of 6 points.", "The absorption of a small sphere of it in water has no strong, clear peak between 0.5 and 5 eV, but rises to 43 μm² per μm³ by 5 eV. The sphere's plasmon needs ε₁ near −3.5 and a small ε₂.", "From 0.67 eV to 0.79 eV the crystal is hyperbolic: ε₁ is negative for one polarisation and positive for another, and in both larger in size than ε₂. The loss matters least at 0.72 eV, where ε is −81 + 52i across c and 29 + 27i along c. Its lower end is set by the positive ε₁, and just beyond it ε is 27 + 28i along c. Its upper end is set by the positive ε₁, and just beyond it ε is 30 + 31i along c."]}, "run_times": {"this_property": ["r²SCAN single point with independent-particle optics (10 atoms, 486 k-points, 164 bands, k·p interpolation between the k-points): 3.2 min on 4 vCPUs (Intel Xeon)."]}}